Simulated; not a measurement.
{"formula": "NbRuTe", "space_group": "R-3m", "property": "Mössbauer parameters", "of": {"nucleus": "99Ru"}, "method": {"name": "r²SCAN+rVV10", "program": "dft", "known_error": "In our tests its isomer shifts missed 11 measured ones by 0.06 mm/s on average, of a range of 1.9."}, "notes": ["The parameters are for atoms at rest. Velocities are for the γ ray of 89.4 keV. The coupling is eQVzz, for the excited level's tabulated quadrupole moment Q of +231 mb (Stone, IAEA, INDC(NDS)-0833, 2021).", "The isomer shift is against Ru metal, from the density at the nucleus by a straight line that is fitted to the measured shifts of 11 sites. Four of those are complex ions, which we calculated in salts of our own choice. We haven't compared this nucleus's calculated couplings with measured ones.", "Spin–orbit coupling is left out, which can move the gradients at and beside Te. In our tests it moved some heavy elements' by next to nothing, and Bi's in Bi₂Se₃ by over half."], "values": {"sites": {"Ru": {"isomer_shift_mm_per_s": -0.02, "quadrupole_coupling_mm_per_s": 1.07, "Vzz_1e21_V_per_m2": 13.8, "asymmetry": 0, "Vzz_axis": "along c (towards a neighbouring Nb)"}}}, "structure": {"cell": {"a": 4.429, "c": 24.269}, "sites": [["Ru", "6c", 0, 0, 0.1051], ["Nb", "6c", 0, 0, 0.2049], ["Te", "6c", 0, 0, 0.3963]], "relaxed_in": "r²SCAN+rVV10", "starting_structure": "a calculated one from the Alexandria database"}, "ground_state": {"method": "r²SCAN+rVV10", "program": "dft", "energy_above_hull_meV_per_atom": 84, "magnetic_order": "none"}, "notes_on_the_results": {"notes": ["By Löwdin's projections, Ru's d orbitals hold 7.42 electrons, and dxy + dx²−y² − (dxz + dyz)/2 − dz² is +0.03, with z along the axis of Vzz. These counts move charge from anions to cations, so they compare only between sites with like neighbours, and to about 0.03 electron. A positive imbalance makes Vzz more positive, but uneven p orbitals, which aren't counted, often outweigh it."]}, "run_times": {"this_property": ["r²SCAN+rVV10 single point with electric field gradients, 2 runs (6 atoms): 8 s (1,372 k-points) and 15 s (3,200 k-points) on 16 vCPUs (AMD EPYC).", "r²SCAN+rVV10 single point (6 atoms, 722 k-points): 22 s on 4 vCPUs (AMD EPYC).", "Together these used 7.6 vCPU-minutes."]}}